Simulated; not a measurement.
{"formula": "K3Bi3US8", "space_group": "R-3m", "property": "effective masses", "method": {"name": "r²SCAN+rVV10 without spin–orbit coupling or phonons, as the bare bands' conductivity masses, averaged over each edge's carriers at 300 K", "program": "The DFT code and BoltzTraP2 26.3.1"}, "notes": ["A carrier's mass is the harmonic mean over directions.", "The distance to the next band is the least at one k-point, among the states within 0.1 eV of the edge.", "The masses are averaged over magnetic domains.", "The moments are held in their order, which a real crystal may have lost at 300 K. Another order, even of nearly the same energy, can halve or double a heavy mass.", "Values are capped at 50 mₑ. A heavier mass is only rough, and the interpolation's noise can make it far too light.", "In reality an actinide's 5f bands are much changed by spin–orbit coupling and by correlation, which are left out, so the figures for any edge that is made of them are only a rough guide.", "The remaining notes are on the crystal's structure and ground state.", "A partly filled 5f shell has several states in r²SCAN, and a calculation can end in one that is up to 0.1 eV per atom above the lowest, with another gap and another ranking of the magnetic orders.", "The ground state's moments on uranium are the spins alone, without the orbital moments that spin–orbit coupling brings. The real moments on uranium, and their order, may be quite different, or they may vanish.", "r²SCAN puts the filled 5f levels of uranium too high and the empty ones too low, so the real gap may be much wider than r²SCAN's.", "The ground state's band edges weren't searched for again with spin–orbit coupling, so its gap with that may be too wide. The ground state's two gaps alone don't show whether spin–orbit coupling has inverted the bands.", "With spin–orbit coupling a gap in r²SCAN+rVV10 is usually too narrow, unless the bands are inverted, so it needn't be nearer the real one than the gap without.", "r²SCAN+rVV10 can choose the wrong magnetic order, or give one to a crystal that really has none."], "caution": "Some of these results are doubtful; see the notes after them.", "values": {"electron_mass_mₑ": 8.4, "electron_masses_by_direction_mₑ": {"in the ab plane": 6.4, "along c": 22}, "electron_density_of_states_mass_mₑ": 4.8, "effective_density_of_conduction_states_at_300_K_per_cm3": 2.6e+20, "distance_to_the_next_conduction_band_of_its_spin_eV": 0.0, "hole_mass_mₑ": 21, "hole_masses_by_direction_mₑ": {"in the ab plane": 14, "along c": "over 50"}, "hole_density_of_states_mass_mₑ": 11, "effective_density_of_valence_states_at_300_K_per_cm3": 8.9e+20, "distance_to_the_next_valence_band_of_its_spin_eV": 0.01}, "structure": {"cell": {"a": 8.152, "c": 22.241}, "sites": [["K", "9d", 0.5, 0, 0.5], ["Bi", "9e", 0.5, 0, 0], ["U", "3a", 0, 0, 0], ["S", "6c", 0, 0, 0.2623], ["S", "18h", 0.1608, 0.8392, 0.0678]], "relaxed_in": "r²SCAN+rVV10", "starting_structure": "a calculated one from the Alexandria database"}, "ground_state": {"method": "r²SCAN+rVV10", "program": "dft", "energy_above_hull_meV_per_atom": 9, "magnetic_order": "antiferromagnetic"}, "notes_on_the_results": {"notes": ["Spin–orbit coupling, which is left out, takes much of r²SCAN+rVV10's gap, so the real masses may be far from these, and even several times lighter.", "Holes: 14.0 mₑ in the ab plane and 510 along c, with a harmonic mean of 20.7. Their density-of-states mass, with all bands and valleys, is 10.8 mₑ. At the edge's own wavevector, the next band of its spin lies 0.08 eV lower. Among the states within 0.1 eV of the edge, that vertical distance falls to about 0.01 eV.", "The gap of these bands, 1.04 eV, is well under HSE06's, 2.25, so their edges may be other states than the real ones, or have other shapes.", "The magnetic cell is twice as large as the crystal's primitive cell. That folds the bands, so the next band can be the same one, brought from another wavevector.", "The remaining notes are on the crystal's structure and ground state.", "In its magnetic order, a distortion strains the crystal by up to 0.2%, which is averaged out in the structure that is given."], "on_the_method": {"known_error": "We have no test on magnets or on bands as narrow as its electrons' and holes', whose masses depend strongly on the functional, and whose real carriers often hop as small polarons."}}, "run_times": {"this_property": ["r²SCAN+rVV10 single point with band energies, 6 runs (30 atoms, 60 k-points, spin-polarised): from 41 s (bands at 24 k-points) to 4.4 min (bands at 320 k-points) on 16 vCPUs, summing to 13 min.", "BoltzTraP2, band interpolation and Boltzmann transport (30 atoms, 16 bands, 353 irreducible k-points): 3 s on 4 vCPUs (AMD EPYC).", "Together these used 3.4 vCPU-hours."]}}